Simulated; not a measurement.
{"formula": "Ba4PtAs", "space_group": "I4/mcm", "property": "Bader charges", "method": {"name": "r²SCAN, with Bader's analysis of the density", "program": "our DFT code", "known_error": "In our tests on over 100 crystals, our DFT code's and VASP's mean charges of an element differed by 0.01 e in the median, and by about 0.3 e at most, in perchlorates, where our DFT code's match a calculation with all the electrons."}, "notes": ["A Bader charge is not an oxidation state: in a salt it's usually smaller, and in an alloy it also counts how the atoms share the space.", "Our own script averages the atoms' charges, and gives any maximum of the density on a bond between two like atoms of a non-metal or metalloid to those atoms.", "Electrons between the atoms, as in an electride, count as an atom's unless the density has a maximum there.", "The values leave out spin–orbit coupling.", "The remaining notes are on the crystal's structure and ground state.", "r²SCAN can give a metal moments that are too large, or that the real one lacks, and can choose the wrong order."], "values": {"mean_charges_e": {"Ba": 1.08, "Pt": -2.3, "As": -2.0}, "mean_basin_volumes_Å3": {"Ba": 34.2, "Pt": 54.2, "As": 47.5}}, "structure": {"cell": {"a": 7.805, "c": 15.665}, "sites": [["Ba", "16l", 0.2183, 0.7183, 0.1244], ["Pt", "4d", 0, 0.5, 0], ["As", "4a", 0, 0, 0.25]], "relaxed_in": "r²SCAN", "starting_structure": "a calculated one from the Alexandria database"}, "ground_state": {"method": "r²SCAN", "program": "our DFT code", "energy_above_hull_meV_per_atom": 76, "magnetic_order": "ferromagnetic"}, "run_times": {"this_property": ["Our DFT code, r²SCAN single point with Bader charges (12 atoms, 200 k-points, spin-polarised): 76 s on 16 vCPUs (Intel Xeon)."]}}